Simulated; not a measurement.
{"fragment": "cyclo[CH2CH2CH2CHCH]", "formula": "C5H8", "face": "Mo(321)", "about": "Part of a network of reactions for the thermal atomic layer deposition of Mo on itself. The slab was cut from the crystal at rev-vdW-DF2's lattice (a = 3.149 Å), and is 8.2 Å thick, with its lowest 45% of atoms held. It has narrow (110) terraces, between close-packed steps. In rev-vdW-DF2's tests of this slab with Cl, CO and an adatom, a finer k-mesh than the energies' moved an energy of adsorption by up to 0.02 eV (0.9%), a wider cell (where the site was the same) by 0.010 eV (0.5%), and more held layers by 0.007 eV (0.4%), where the percentages are of those energies' mean size.", "method": "Plane-wave PAW DFT. rev-vdW-DF2 made the structures and vibrations, from starts that learned potentials proposed, and r²SCAN+rVV10, optB88-vdW and RPBE are single points on those structures. optB88-vdW is close kin to rev-vdW-DF2, so their agreement shows little, and RPBE has no dispersion, so it binds large fragments too weakly. A star marks what is adsorbed. Each fragment is alone in its cell on a clean face, where a film that grows is crowded and rough. Energies are electronic, with no zero-point energy unless they say so. The slab is Mo66, with its lowest 30 atoms held, in a cell of 1.11 nm² by 25 Å, with a dipole correction. Its k-mesh is 2×2 shifted for structures and 3×3 for energies, which are extrapolated from a Gaussian smearing of 0.2 eV. Each energy had a search for lower electronic states. rev-vdW-DF2's also tested for a magnet, and the other methods have spin only where it found one. Free molecules and solids were relaxed in rev-vdW-DF2 too, in cells and meshes of their own, and each method has one cutoff for them and the slab. Atoms count as bonded within 1.22 times the sum of their covalent radii plus 0.1 Å, and hollows of different stacking aren't told apart. Wavenumbers are with the slab held still, so by the reduced mass the stretch of a bond to one of its atoms is too low, by up to about half where that atom is much the lighter.", "search": "The learned potential PET-MAD relaxed 112 starts, which were made by docking it at random sites. It then tried 96 changes to the lowest. Another learned potential relaxed 144 more starts. DFT relaxed 5 of the proposed structures.", "known_errors": ["Against 9 binding energies of H, O and small molecules on Ru, Rh and Ir, derived from measurements, the mean absolute error was 0.33 eV (29% of the mean size) in rev-vdW-DF2, 0.49 (43%) in r²SCAN+rVV10, 0.33 (29%) in optB88-vdW and 0.29 (25%) in RPBE. In rev-vdW-DF2, all of them were too strong. RPBE's error is mostly that of NH₃ and two alkanes, which it binds too weakly or not at all. In rev-vdW-DF2, 7 differences between them of over 0.2 eV (0.61 on average) were 25% off, and 100% had the right sign. So rev-vdW-DF2 missed our pass mark (0.2 eV and 25%, with differences under 50% off and 85% right in sign). Trends between faces are barely tested. No measured case had a halogen, a precursor or a large ligand, or was on Mo or a compound.", "A random 75 early fragments were searched again, about three times as hard and from another seed. In rev-vdW-DF2 that found a state over 0.1 eV lower (3% of a mean formation energy) in 6 of them, by at most 0.8 eV. The larger ones among them had had about 50 to 65 starts on PET-MAD, where later ones have 112."], "first_starts_that_became_something_else_on_PET-MAD": {"cyclo[CCCH2CH2CH2]* + 2 H*": 1, "cyclo[CCH2CH2CH2CH]* + H*": 1}, "adsorption_energy_eV": {"reaction": "cyclo[CH2CH2CH2CHCH](g) → cyclo[CH2CH2CH2CHCH]*", "rev-vdW-DF2": -1.89, "r²SCAN+rVV10": -2.18, "optB88-vdW": -1.86, "RPBE": -0.84, "range": "1.34 eV, 79% of their mean size (0.32 eV without RPBE)", "signs": "agree"}, "formation_energy_eV": {"reaction": "5 CH4(g) → cyclo[CH2CH2CH2CHCH]* + 6 H2(g)", "rev-vdW-DF2": 2.92, "r²SCAN+rVV10": 3.24, "optB88-vdW": 2.94, "RPBE": 4.53, "range": "1.61 eV, 47% of their mean size (0.32 eV without RPBE)", "signs": "agree"}, "desorption": {"about": "Whole, by detailed balance with an ideal gas, assuming that every collision sticks with no barrier, on 15 sites a nm². It may react sooner. The adsorbate's atoms vibrate harmonically on a rigid slab, with imaginary modes and those under 50 cm⁻¹ raised to that, which understates the entropy of what is loosely bound.", "°C": [200, 300, 400], "rev-vdW-DF2_zero_point_change_on_adsorbing_eV": -0.03, "free_energy_of_adsorption_at_10_Pa_eV": {"rev-vdW-DF2": [-0.6, -0.33, -0.07], "r²SCAN+rVV10": [-0.9, -0.63, -0.36], "optB88-vdW": [-0.58, -0.31, -0.04], "RPBE": [0.44, 0.71, 0.97]}, "log10_rate_constant_per_s": {"rev-vdW-DF2": [-2.4, 1.0, 3.4], "r²SCAN+rVV10": [-5.6, -1.6, 1.2], "optB88-vdW": [-2.2, 1.2, 3.6], "RPBE": [8.7, 10.2, 11.2], "range": [14.3, 11.8, 10.0], "range_without_RPBE": [3.4, 2.8, 2.4]}}, "in_rev-vdW-DF2": {"bonded": "C to 2 Mo; C to 1 Mo (×2)", "bonds_to_the_slab_Å": {"C1–Mo(s)": [2.31, 2.32], "C3–Mo(s)": [2.18], "C11–Mo(s)": [2.68]}, "own_bonds_Å": {"C1–C3": 1.5, "C3–C5": 1.53, "C5–C8": 1.54, "C1–C11": 1.53, "C8–C11": 1.54}, "bader_charge_e": -0.59, "bader_charges_e": {"C1": -0.37, "C3": -0.26, "C5": 0.05, "C8": 0.03, "C11": -0.02}, "work_function_eV": {"clean": 4.45, "with_it": 3.96}, "d_band_centre_of_the_bonded_atoms_when_clean_eV": -0.15, "largest_move_of_a_slab_atom_Å": 0.13, "wavenumbers_cm-1": "55 64 121 154 213 238 344 434 566 643 727 807 832 867 881 896 939 993 1013 1028 1114 1147 1183 1195 1234 1264 1287 1289 1412 1417 1431 2585 2875 2901 2940 2949 2965 2997 3005", "poses_and_their_eV_above_it_on_the_structures_mesh": [["C to 2 Mo; C to 1 Mo (×2)", 0.0], ["C to 1 Mo (×2); C to 2 Mo", 0.0], ["C to 3 Mo (×2); H to 1 Mo (×4); C to 1 Mo (×2)", 0.0], ["C to 2 Mo; C to 3 Mo; C to 1 Mo (×2); H to 1 Mo (×2)", 0.17], ["C to 2 Mo (×2); C to 1 Mo (×2); H to 1 Mo (×2)", 0.24]], "structure_Å": "C1 0.00 0.00 1.98; H2 -0.96 -0.42 2.33; C3 1.21 -0.84 2.26; H4 1.02 -1.82 2.72; C5 2.25 0.05 2.95; H6 3.29 -0.17 2.66; H7 2.18 -0.10 4.05; C8 1.84 1.48 2.59; H9 2.29 1.76 1.62; H10 2.16 2.23 3.33; C11 0.31 1.43 2.44; H12 -0.22 1.65 3.38; H13 -0.03 2.25 1.72; Mo(s) -0.93 0.99 0.10; Mo(s) 0.98 -0.92 0.10"}, "run_times": ["a search for a fragment's poses with the learned potential PET-MAD (79 atoms): 416 s on 16 vCPUs (AMD EPYC).", "relaxations with a learned potential, and not DFT (79 atoms): 18 s on one shared H100.", "rev-vdW-DF2 relaxation of a slab, 6 runs (66 to 79 atoms): 29 to 393 s each on 16 vCPUs (AMD EPYC, Intel Xeon).", "rev-vdW-DF2 single point on a slab, with a search for lower electronic states, 4 runs (66 to 79 atoms): 16 to 1,027 s each on 16 vCPUs (AMD EPYC, Intel Xeon).", "r²SCAN+rVV10 single point on a slab, with a search for lower electronic states, 2 runs (66 to 79 atoms): 117 to 550 s each on 16 vCPUs (AMD EPYC, Intel Xeon).", "optB88-vdW single point on a slab, with a search for lower electronic states, 2 runs (66 to 79 atoms): 36 to 94 s each on 16 vCPUs (AMD EPYC).", "RPBE single point on a slab, with a search for lower electronic states, 2 runs (66 to 79 atoms): 34 to 82 s each on 16 vCPUs (AMD EPYC).", "rev-vdW-DF2 force constants of an adsorbate by finite differences in the DFT code, 3 runs (79 atoms): 434 to 903 s each on 16 vCPUs (AMD EPYC, Intel Xeon)."]}